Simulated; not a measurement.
{"material": "amorphous Ti₀.₆Al₀.₄O₁.₁N₀.₄₇ on Si", "family": "amorphous insulators on silicon, germanium and other cubic channels", "design": {"channel": "Si", "host": "Ti", "guest": "Al", "share": 0.4, "nitrogen": 0.3}, "what": "one cell of amorphous Ti₀.₆Al₀.₄O₁.₁N₀.₄₇", "formula": "Al18Ti27N22O48", "method": "Quenched from the melt with the learned potential PET-MAD, which also gave the vibrations, and relaxed with its cell in r²SCAN (our DFT code). The gap with vibrations is from one snapshot, so its difference from the gap at rest is noisy. A gap is at Γ. It passes over one filled level for every 20 anions, and up to as many empty ones that are spread over fewer than ten atoms. The optical permittivity is from r²SCAN in VASP.", "check_against_measurements": {"summary": "This method failed its check, against internal photoemission from one group on 12 channels and photoemission from seven groups on silicon. Between channels, a change in the insulator's conduction edge over the channel's valence edge was 0.68 eV off (root mean square), where 0.5 was allowed and predicting no change gives 0.70. A change of insulator was 0.69 eV off for electrons, against 0.64, and 0.87 for holes, against 0.92. Without silica, both were about twice as far off as predicting no change. Against internal photoemission, the conduction edges of insulators other than silica lay 0.5 eV too low on silicon, on average, and 0.5 eV too high on germanium. Barriers for holes were 0.7 eV too high on average, and Al₂O₃'s and HfO₂'s on silicon 0.9 to 2.3 eV too high. Nine of the alloy channels weren't compared, SiGe among them. The channel's gap, which the barrier for electrons subtracts, is unchecked, as are the density, the permittivity and the bonds.", "properties": {}}, "caveats": ["By our own rule, a cell is partly crystallised if its cations' strongest Bragg peak is over half a perfect crystal's. Glassy ones have 0.15 to 0.4 of it, and some lie between.", "The hybrid's gaps of these glasses can miss those of real films by about 2 eV either way. Silica's is 9.9 eV against a measured 8.9 (Afanas'ev and Stesmans, 2000)."], "quench_ps": 14.1, "partly_crystallised": false, "density_g_cm3": 3.439, "optical_permittivity_zz": 4.995, "gap_ev": {"r2scan": 2.57, "hse06": 3.505, "dielectric_dependent_pbe0": 3.849, "dielectric_dependent_pbe0_with_vibrations": 3.647}, "cations": {"Al": {"anions_around": 4.333, "median_bond_angstrom": 1.807}, "Ti": {"anions_around": 5.296, "median_bond_angstrom": 1.97}}, "largest_force_left_ev_angstrom": 0.018, "structure_from_learned_potential": {"lattice_angstrom": [[11.118, 0.0, 0.0], [0.0, 11.118, 0.0], [0.0, 0.0, 11.118]], "sites_fractional": [["N", 0.0004, 0.3353, 0.4347], ["Ti", 0.0673, 0.9609, 0.3143], ["Ti", 0.9331, 0.4493, 0.3164], ["O", 0.6769, 0.871, 0.2704], ["O", 0.8426, 0.7977, 0.5121], ["N", 0.0664, 0.2181, 0.9967], ["O", 0.2509, 0.0493, 0.7052], ["Ti", 0.4708, 0.6569, 0.5904], ["O", 0.5627, 0.7846, 0.0554], ["N", 0.6851, 0.301, 0.0105], ["N", 0.6264, 0.0685, 0.1595], ["O", 0.9391, 0.6298, 0.3545], ["O", 0.5552, 0.3732, 0.7911], ["O", 0.789, 0.1303, 0.3324], ["N", 0.2611, 0.1194, 0.943], ["Ti", 0.4761, 0.6274, 0.108], ["Ti", 0.85, 0.1174, 0.7168], ["O", 0.845, 0.1087, 0.1029], ["O", 0.8606, 0.2112, 0.5711], ["Ti", 0.2111, 0.464, 0.6962], ["Ti", 0.2384, 0.2714, 0.997], ["Al", 0.4971, 0.9729, 0.4908], ["Ti", 0.4045, 0.3986, 0.5411], ["Ti", 0.539, 0.9253, 0.1751], ["Al", 0.3841, 0.5832, 0.3408], ["O", 0.1074, 0.8086, 0.2047], ["Al", 0.6935, 0.4268, 0.1147], ["Al", 0.6315, 0.4641, 0.403], ["Al", 0.3393, 0.8207, 0.9739], ["O", 0.5904, 0.616, 0.6853], ["N", 0.0017, 0.0224, 0.4689], ["O", 0.439, 0.1921, 0.2768], ["O", 0.5346, 0.8114, 0.4927], ["O", 0.996, 0.4188, 0.7071], ["N", 0.5394, 0.1146, 0.9029], ["Al", 0.3476, 0.0692, 0.3283], ["O", 0.6712, 0.1394, 0.6944], ["O", 0.1025, 0.8242, 0.6605], ["O", 0.3511, 0.0664, 0.4872], ["Ti", 0.9686, 0.8887, 0.566], ["N", 0.9308, 0.4499, 0.9242], ["Al", 0.6559, 0.4929, 0.7585], ["N", 0.2301, 0.3244, 0.5857], ["O", 0.0779, 0.8039, 0.4394], ["Al", 0.5988, 0.7608, 0.3574], ["N", 0.2605, 0.682, 0.3912], ["N", 0.9972, 0.1709, 0.7827], ["O", 0.3996, 0.9067, 0.8538], ["Ti", 0.606, 0.0141, 0.7874], ["Ti", 0.8266, 0.64, 0.4714], ["Al", 0.7114, 0.1409, 0.0206], ["Al", 0.7812, 0.0048, 0.2229], ["N", 0.3625, 0.5207, 0.6553], ["O", 0.9179, 0.9168, 0.2191], ["O", 0.5784, 0.3468, 0.5054], ["Ti", 0.0273, 0.3249, 0.8478], ["O", 0.4546, 0.9501, 0.3165], ["Al", 0.0908, 0.7658, 0.8041], ["Ti", 0.97, 0.4938, 0.0727], ["O", 0.4819, 0.7024, 0.2619], ["O", 0.1868, 0.8037, 0.9235], ["O", 0.9362, 0.7313, 0.8118], ["Ti", 0.6865, 0.7263, 0.9564], ["N", 0.4921, 0.5509, 0.4613], ["O", 0.1609, 0.4712, 0.0511], ["Ti", 0.6142, 0.1808, 0.3132], ["Al", 0.2221, 0.4423, 0.1984], ["O", 0.2581, 0.2912, 0.1701], ["O", 0.4965, 0.977, 0.6566], ["O", 0.8264, 0.5105, 0.1609], ["O", 0.1381, 0.6058, 0.8119], ["O", 0.9657, 0.3465, 0.1772], ["Ti", 0.9084, 0.5679, 0.7886], ["O", 0.3125, 0.4231, 0.3911], ["Al", 0.3046, 0.166, 0.611], ["O", 0.688, 0.634, 0.3812], ["Ti", 0.9757, 0.8295, 0.0814], ["N", 0.1366, 0.5553, 0.5613], ["O", 0.4395, 0.2455, 0.6371], ["Ti", 0.1987, 0.716, 0.5429], ["O", 0.8612, 0.5722, 0.6264], ["O", 0.0188, 0.1279, 0.2687], ["O", 0.0325, 0.6578, 0.0497], ["Ti", 0.8759, 0.3874, 0.573], ["N", 0.6044, 0.3701, 0.2557], ["Ti", 0.1877, 0.6179, 0.9726], ["O", 0.5901, 0.0942, 0.4424], ["N", 0.8837, 0.9573, 0.7018], ["Al", 0.5988, 0.2779, 0.6516], ["N", 0.9988, 0.9432, 0.9529], ["Ti", 0.152, 0.4206, 0.4581], ["O", 0.2125, 0.0124, 0.2823], ["O", 0.674, 0.8505, 0.839], ["O", 0.3344, 0.7799, 0.6341], ["O", 0.7707, 0.0586, 0.8818], ["O", 0.7384, 0.3799, 0.6764], ["Ti", 0.0969, 0.0804, 0.8929], ["Al", 0.9737, 0.1951, 0.1321], ["Ti", 0.9332, 0.1661, 0.4156], ["Al", 0.5495, 0.2867, 0.9224], ["O", 0.3909, 0.9398, 0.0744], ["Al", 0.4012, 0.0413, 0.9494], ["N", 0.8005, 0.4504, 0.4342], ["N", 0.3481, 0.6602, 0.0018], ["Ti", 0.8504, 0.9019, 0.8672], ["O", 0.1949, 0.3577, 0.8449], ["O", 0.4216, 0.3172, 0.0147], ["O", 0.7496, 0.5853, 0.8508], ["Ti", 0.1075, 0.6847, 0.315], ["Al", 0.3499, 0.9257, 0.7033], ["O", 0.6111, 0.5549, 0.0478], ["N", 0.3807, 0.502, 0.1914], ["Ti", 0.4402, 0.3385, 0.1823], ["N", 0.8201, 0.7939, 0.0169], ["N", 0.1052, 0.5065, 0.2913]]}, "structure_after_r2scan": {"lattice_angstrom": [[11.398, -0.148, 0.014], [-0.148, 10.688, -0.019], [0.014, -0.019, 11.316]], "sites_fractional": [["N", 0.0012, 0.3382, 0.4413], ["Ti", 0.0645, 0.9647, 0.3155], ["Ti", 0.9415, 0.445, 0.3214], ["O", 0.6742, 0.8752, 0.2648], ["O", 0.8461, 0.8045, 0.5044], ["N", 0.0679, 0.2177, 0.0024], ["O", 0.259, 0.0425, 0.7017], ["Ti", 0.4749, 0.6591, 0.586], ["O", 0.561, 0.7899, 0.0564], ["N", 0.6844, 0.3074, 0.0065], ["N", 0.6246, 0.0777, 0.1593], ["O", 0.9446, 0.6276, 0.3568], ["O", 0.5551, 0.3712, 0.787], ["O", 0.7858, 0.1332, 0.3321], ["N", 0.2561, 0.114, 0.9383], ["Ti", 0.4707, 0.6334, 0.1102], ["Ti", 0.8529, 0.1145, 0.7201], ["O", 0.84, 0.1087, 0.1032], ["O", 0.8602, 0.206, 0.5738], ["Ti", 0.2249, 0.4635, 0.697], ["Ti", 0.238, 0.2702, 0.9961], ["Al", 0.4995, 0.9775, 0.497], ["Ti", 0.4082, 0.3964, 0.5363], ["Ti", 0.5339, 0.9301, 0.1714], ["Al", 0.3816, 0.5845, 0.3412], ["O", 0.1002, 0.8154, 0.2074], ["Al", 0.689, 0.4325, 0.1128], ["Al", 0.6324, 0.467, 0.4005], ["Al", 0.3247, 0.8309, 0.9769], ["O", 0.5978, 0.6228, 0.6722], ["N", 0.0009, 0.0247, 0.4706], ["O", 0.4386, 0.1952, 0.2817], ["O", 0.5382, 0.8154, 0.4879], ["O", 0.9872, 0.4162, 0.7096], ["N", 0.5434, 0.1129, 0.9017], ["Al", 0.349, 0.0654, 0.3314], ["O", 0.6748, 0.1372, 0.696], ["O", 0.1039, 0.8196, 0.6577], ["O", 0.3571, 0.0592, 0.4873], ["Ti", 0.9722, 0.8871, 0.5678], ["N", 0.9351, 0.452, 0.9221], ["Al", 0.6509, 0.4961, 0.7494], ["N", 0.234, 0.32, 0.5851], ["O", 0.0798, 0.8054, 0.4401], ["Al", 0.6011, 0.7642, 0.3551], ["N", 0.2617, 0.6898, 0.3856], ["N", 0.9985, 0.1663, 0.7886], ["O", 0.3968, 0.9036, 0.8559], ["Ti", 0.6094, 0.0104, 0.7892], ["Ti", 0.828, 0.64, 0.4667], ["Al", 0.7127, 0.1436, 0.0193], ["Al", 0.7781, 0.005, 0.2233], ["N", 0.3745, 0.517, 0.6559], ["O", 0.9101, 0.9138, 0.2242], ["O", 0.5796, 0.352, 0.5072], ["Ti", 0.0329, 0.328, 0.8453], ["O", 0.4546, 0.9499, 0.3106], ["Al", 0.0987, 0.7553, 0.7972], ["Ti", 0.9608, 0.4954, 0.0732], ["O", 0.4851, 0.7035, 0.2621], ["O", 0.1801, 0.8122, 0.9193], ["O", 0.9476, 0.7202, 0.817], ["Ti", 0.6797, 0.7197, 0.9608], ["N", 0.4908, 0.5534, 0.4563], ["O", 0.1601, 0.4657, 0.0536], ["Ti", 0.613, 0.1831, 0.3104], ["Al", 0.222, 0.4381, 0.1968], ["O", 0.2622, 0.2837, 0.1663], ["O", 0.5014, 0.9731, 0.6608], ["O", 0.8209, 0.5209, 0.1468], ["O", 0.1607, 0.6025, 0.8136], ["O", 0.9543, 0.3478, 0.1805], ["Ti", 0.8963, 0.5596, 0.7885], ["O", 0.3116, 0.4238, 0.394], ["Al", 0.3074, 0.1605, 0.6083], ["O", 0.6894, 0.6355, 0.3796], ["Ti", 0.9646, 0.8263, 0.0897], ["N", 0.1475, 0.5554, 0.5673], ["O", 0.442, 0.2415, 0.6308], ["Ti", 0.2027, 0.7228, 0.5376], ["O", 0.8678, 0.5759, 0.6176], ["O", 0.013, 0.1294, 0.2702], ["O", 0.0346, 0.6582, 0.0545], ["Ti", 0.8708, 0.3896, 0.5716], ["N", 0.6036, 0.3723, 0.2532], ["Ti", 0.1839, 0.6177, 0.9771], ["O", 0.5916, 0.1002, 0.4448], ["N", 0.8856, 0.9488, 0.7073], ["Al", 0.5984, 0.2741, 0.6479], ["N", 0.9875, 0.9428, 0.9662], ["Ti", 0.1578, 0.4196, 0.4625], ["O", 0.2094, 0.0199, 0.2945], ["O", 0.6756, 0.8442, 0.8432], ["O", 0.3377, 0.778, 0.6277], ["O", 0.7725, 0.0588, 0.8815], ["O", 0.7364, 0.3827, 0.6731], ["Ti", 0.0895, 0.0755, 0.9033], ["Al", 0.9709, 0.1924, 0.1331], ["Ti", 0.9264, 0.1661, 0.4189], ["Al", 0.5521, 0.2904, 0.9212], ["O", 0.3896, 0.95, 0.0729], ["Al", 0.4009, 0.0489, 0.9447], ["N", 0.8005, 0.4438, 0.4301], ["N", 0.3349, 0.6692, 0.0202], ["Ti", 0.8496, 0.8968, 0.8713], ["O", 0.1973, 0.3564, 0.8422], ["O", 0.4235, 0.3112, 0.0123], ["O", 0.7429, 0.5819, 0.8473], ["Ti", 0.1098, 0.6862, 0.3149], ["Al", 0.3566, 0.9218, 0.7066], ["O", 0.6002, 0.5569, 0.0454], ["N", 0.379, 0.4998, 0.1933], ["Ti", 0.4404, 0.3353, 0.178], ["N", 0.8159, 0.7838, 0.017], ["N", 0.1101, 0.5028, 0.2916]]}, "run_times": ["r²SCAN and HSE06 on the channel's crystal in our DFT code (8 atoms): 26 s on 16 vCPUs (Intel Xeon).", "melt, quench and vibrations of the glass with PET-MAD, 6 runs (115 atoms): 2,040 to 2,178 s each on 4 vCPUs (AMD EPYC).", "r²SCAN relaxation of the glass in our DFT code, 6 runs (115 atoms): 214 to 501 s each on 16 vCPUs (AMD EPYC, Intel Xeon).", "levels of the glass in our DFT code, once with HSE06 and twice with dielectric-dependent PBE0, 6 runs (115 atoms): 278 to 1,029 s each on 16 vCPUs (AMD EPYC, Intel Xeon).", "melt and quench of the insulator on the channel with PET-MAD, 10 runs (230 atoms): 605 to 1,536 s each on 16 vCPUs (AMD EPYC, Intel Xeon).", "r²SCAN relaxation of the stack in our DFT code, 10 runs (230 atoms): 121 to 441 s each on 16 vCPUs (AMD EPYC, Intel Xeon)."]}